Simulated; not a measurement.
{"formula": "V5Ga2Ge", "space_group": "I4/mcm", "property": "electric field gradients and quadrupole couplings", "method": {"name": "r²SCAN", "program": "dft", "known_error": "In our tests on 74 crystals, none a known magnet or with a U, 83 quadrupole couplings lay typically 10% from the measured ones, but small ones can be far off, and in four salts with nearly degenerate d orbitals Fe's Mössbauer splittings were mostly 1.6 to 3 times too large."}, "notes": ["The gradients are for atoms at rest. Vzz is the tensor's principal value of largest size. A coupling is the size of eQVzz/h, for the isotope's tabulated quadrupole moment Q (Stone, IAEA, INDC(NDS)-0833, 2021). A site's number counts its element's sites in the structure's order.", "The gradients are those of the magnetic state, whose order, uneven filling of the orbitals or slight distortion can give a site a gradient or an asymmetry that the structure's symmetry forbids. Where it makes a site's atoms differ, the largest is given. An NQR line leaves out the hyperfine field of that order, which would split it.", "The remaining notes are on the crystal's structure and ground state.", "r²SCAN's large moments on V made several metals' volumes over 5% too large in our tests."], "caution": "Some of these results are doubtful; see the notes after them.", "values": {"sites": {"V1": {"Vzz_1e21_V_per_m2": 4.39, "asymmetry": 0.0, "isotope": "51V", "quadrupole_coupling_size_MHz": 5.52, "highest_NQR_line_MHz": 1.18}, "V2": {"Vzz_1e21_V_per_m2": 2.82, "asymmetry": 0.88, "isotope": "51V", "quadrupole_coupling_size_MHz": 3.55, "highest_NQR_line_MHz": 0.698}, "Ga": {"Vzz_1e21_V_per_m2": -3.5, "asymmetry": 0.06, "Vzz_axis": "at right angles to c", "isotope": "69Ga", "quadrupole_coupling_size_MHz": 14.5, "highest_NQR_line_MHz": 7.23}, "Ge": {"Vzz_1e21_V_per_m2": 2.17, "asymmetry": 0.0, "isotope": "73Ge", "quadrupole_coupling_size_MHz": 10.3, "highest_NQR_line_MHz": 1.72}}}, "structure": {"cell": {"a": 6.439, "c": 10.899}, "sites": [["V", "4c", 0, 0, 0], ["V", "16l", 0.1621, 0.6621, 0.1603], ["Ga", "8h", 0.3645, 0.8645, 0], ["Ge", "4a", 0, 0, 0.25]], "relaxed_in": "r²SCAN", "starting_structure": "a calculated one from the Alexandria database"}, "ground_state": {"method": "r²SCAN", "program": "dft", "energy_above_hull_meV_per_atom": 48, "magnetic_order": "antiferromagnetic"}, "notes_on_the_results": {"notes": ["Among the atoms of Ga, Vzz lies along 2 different directions.", "By Löwdin's projections, Ga's p orbital along the axis of Vzz holds 0.94 electrons, and the two across it 0.88 each on average. These counts move charge from anions to cations, so they compare only between sites with like neighbours, and to about 0.03 electron. In our tests an imbalance of under 0.2 electron followed the gradient poorly.", "At V1, V2 and Ge, a coarser mesh of k-points may change the gradient by up to a quarter, or by 0.04 × 10²¹ V/m² where it is small.", "Where the asymmetry is near 1, Vzz's sign and axis say little.", "The remaining notes are on the crystal's structure and ground state.", "Only some starts reach its moments, and DFT often gives such a metal moments that the real one lacks, so this one's may not be real."]}, "run_times": {"this_property": ["r²SCAN single point with electric field gradients, 2 runs (32 atoms, spin-polarised): 56 s (128 k-points) and 57 s (216 k-points) on 16 vCPUs (AMD EPYC).", "r²SCAN single point (32 atoms, 192 k-points, spin-polarised): 69 s on 16 vCPUs (AMD EPYC).", "Together these used 49 vCPU-minutes."]}}